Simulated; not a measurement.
{"formula": "CaTbCuSe2S", "space_group": "Cmcm", "property": "refractive index and optical absorption", "method": {"name": "r²SCAN by independent particles, moved to HSE06's gap, without excitons, local fields, phonons or spin–orbit coupling", "program": "our DFT code", "known_error": "We have no test with 4f electrons held in the core, and in our tests on 54 other crystals with direct gaps over 1.2 eV, it missed the refractive index measured below the gap by 3% on average."}, "notes": ["The 4f electrons of Tb are held in the core, so every transition from or to them is missing, and the real crystal can absorb light below these onsets.", "The onsets share the error of HSE06's gap. In our tests on 80 compounds of Cu or Ag, HSE06 missed the measured gap by 0.35 eV on average, and was usually too narrow.", "Coordinates of k are in the reciprocal axes of the conventional cell.", "The remaining notes are on the crystal's structure and ground state.", "Tb is calculated as trivalent, with its 4f electrons held in the core, so their moment and levels are left out. Its PAW file is pslibrary's, regenerated with an added f projector that was set by agreement with VASP.", "r²SCAN puts Cu's and Ag's filled d levels too high, so such a compound's gap is typically 0.6 to 1.1 eV too narrow, and can close."], "structure": {"cell": {"a": 3.958, "b": 13.001, "c": 10.337}, "sites": [["Ca", "4c", 0, 0.2578, 0.25], ["Tb", "4a", 0, 0, 0], ["Cu", "4c", 0, 0.5209, 0.25], ["Se", "8f", 0, 0.3543, 0.5729], ["S", "4c", 0, 0.9197, 0.25]], "relaxed_in": "r²SCAN", "starting_structure": "a calculated one from the Open Quantum Materials Database"}, "values": {"refractive_index_at_long_wavelengths": 2.61, "electronic_permittivity": 6.82, "refractive_index_at_589_nm": 2.83, "refractive_index_at_589_nm_by_polarisation": {"along a": 2.87, "along b": 2.82, "along c": 2.81}, "birefringence_at_long_wavelengths": 0.05, "birefringence_at_589_nm": 0.052, "abbe_number": null, "onset_of_direct_absorption_at_1_per_μm_eV": 2.52, "onset_above_band_gap_eV": 0.72, "onset_of_direct_absorption_at_10_per_μm_eV": 3.48, "direct_absorption_at_589_nm_per_μm": 0, "efficiency_of_an_ideal_solar_cell_0.5_μm_thick_by_direct_absorption_percent": 9.6}, "ground_state": {"method": "r²SCAN", "program": "our DFT code", "energy_above_hull_meV_per_atom": 4, "magnetic_order_without_4f_moments": "none"}, "notes_on_the_results": {"notes": ["Every transition is moved up by 0.61 eV, which makes the least direct gap 2.23 eV, as in HSE06. The band gap in HSE06 is 1.79 eV, and without phonons nothing is absorbed between the two.", "The transition across r²SCAN's least direct gap, at the zone-boundary point k = (0, 1, 0), is forbidden or nearly so: its Kane energy 2|p|²/m is under 0.01 eV. The first transition at that point whose mean Kane energy is 1 eV or more lies 1.39 eV higher.", "Some polarisation reaches 1 per μm at 2.41 eV, and at 2.74 eV all of them do, a spread of 0.33 eV. By axis, it is first reached at 2.41 eV along a, 2.51 eV along b and 2.74 eV along c.", "Up to 9 eV, the mean ε₂, smoothed by 0.1 eV, has peaks of 11 at 4.3 eV, 7.8 at 6.1 eV and 7.6 at 7.6 eV.", "The mean index rises by 0.2328 from 656 to 486 nm, for an Abbe number of 7.9, which doesn't count, since the crystal absorbs at or near those wavelengths.", "Sunlight (AM1.5G) offers 19.9 mA/cm² above the band gap of 1.79 eV, of which a film 500 nm thick on a mirror, with no reflection at its front, absorbs 7.1 by direct transitions. With only the radiative loss of a perfect absorber with that gap, a film's efficiency would be 9.6%. With so indirect a gap a real film also absorbs with a phonon's help, as silicon does, and could be far more efficient."]}, "run_times": {"this_property": ["Our DFT code, HSE06 single point with band energies (12 atoms, 81 k-points, bands at 4 k-points): 2.8 min on 16 vCPUs (Intel Xeon).", "Our DFT code, r²SCAN single point with independent-particle optics (12 atoms, 80 k-points, 40-point k-mesh for the optics, 149 bands, k·p interpolation between the k-points): 45 s on 4 vCPUs (AMD EPYC).", "Our DFT code, r²SCAN single point with independent-particle optics (12 atoms, 80 k-points, 1 k-point for the optics, 41 empty bands): 14 s on 4 vCPUs (AMD EPYC).", "Together these used 49 vCPU-minutes."]}}